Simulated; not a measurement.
{"formula": "ScV3O9", "space_group": "C2/c", "property": "surface energy and band edges", "of": {"face": "(1 1 0)", "terminations": ["O, with V at 0.21 Å, O at 0.40 Å and O at 0.77 Å beneath it as cut", "O, with O at 0.32 Å and O at 0.56 Å beneath it as cut"]}, "method": {"name": "r²SCAN on a slab", "program": "dft"}, "notes": ["The cut breaks 4.3 V–O (1.66 to 1.77 Å) and 2.8 Sc–O (2.09 to 2.11 Å) bonds per nm², for the two new faces together.", "The slab's two sides differ, so its energy and stress are their means, and any pair of numbers is in the order of the terminations.", "The slab is bare and stoichiometric. A learned potential (PET-OMat) chose its cut.", "The remaining notes are on the crystal's structure and ground state.", "In our tests on thirteen oxides of pentavalent V, the gap in r²SCAN was from 13% narrower than the measured one to 30% wider, and more often wider."], "caution": "Some of these results are doubtful; see the notes after them.", "values": {"mean_surface_energy_J_per_m2": null, "ionisation_energy_eV": null, "electron_affinity_eV": null}, "structure": {"cell": {"a": 14.39, "b": 7.134, "c": 10.293, "beta": 125.99}, "sites": [["Sc", "4c", 0.25, 0.25, 0], ["V", "4e", 0, 0.4683, 0.25], ["V", "8f", 0.1172, 0.1023, 0.1774], ["O", "4a", 0, 0, 0], ["O", "8f", 0.0698, 0.3236, 0.1935], ["O", "8f", 0.0976, 0.3986, 0.9019], ["O", "8f", 0.1575, 0.0309, 0.8341], ["O", "8f", 0.2251, 0.1281, 0.1627]], "relaxed_in": "r²SCAN", "starting_structure": "a calculated one from the Alexandria database", "slab": {"atoms": 78, "thickness_A": 18.2, "surface_cell": {"a": 8.03, "b": 9.13, "gamma": 106.6}}}, "ground_state": {"method": "r²SCAN", "program": "dft", "energy_above_hull_meV_per_atom": 0, "magnetic_order": "none"}, "notes_on_the_results": {"notes": ["As cut, the slab has an electric field inside, from a polar cut or from charge that passes between its sides, and it wasn't relaxed. Another termination of this face needn't have one. Such a field tilts a slab's levels, and makes its energy depend on its thickness. So its figures are unreliable, and none is given as a value."], "on_the_method": {"known_error": "None applies, since it gives no value."}}, "run_times": {"this_property": ["The learned potential PET-OMat, first guess at the structure, which DFT may not use (26 atoms): 13 s on 4 vCPUs (AMD EPYC).", "The learned potential PET-OMat, screening and relaxations of candidate slabs, 6 runs: from 2.8 min (at most 128 atoms, 1 face) to 12 min (at most 128 atoms, 13 faces) on 16 vCPUs, summing to 33 min.", "r²SCAN single point, 15 runs: from 15 s (52 atoms, 4 k-points, cell with vacuum) to 11 min (130 atoms, 35 k-points, cell with vacuum) on 16 vCPUs (AMD EPYC), summing to 40 min.", "r²SCAN single point, 5 runs (26 atoms): from 16 s (30 k-points) to 30 s (42 k-points) on 4 vCPUs (AMD EPYC), summing to 1.9 min.", "r²SCAN relaxation in a fixed cell, 4 runs (6 k-points, cell with vacuum): from 37 s (52 atoms, 8 steps) to 4.2 min (78 atoms, 9 steps) on 16 vCPUs (AMD EPYC), summing to 8.5 min.", "r²SCAN single point with band energies, 2 runs (6 k-points, bands at 14 k-points, cell with vacuum): 91 s (78 atoms) and 4.0 min (104 atoms) on 16 vCPUs.", "r²SCAN single point with band energies, 2 runs (26 atoms, bands at 1 k-point): 13 s (18 k-points) and 19 s (30 k-points) on 4 vCPUs (AMD EPYC).", "HSE06 single point with band energies (26 atoms, 30 k-points, bands at 3 k-points): 40 s on 16 vCPUs (AMD EPYC).", "HSE06 single point (52 atoms, 4 k-points, cell with vacuum): 49 min on 16 vCPUs (AMD EPYC).", "HSE06 single point (78 atoms, 4 k-points, cell with vacuum): 49 min on 32 vCPUs (AMD EPYC).", "Together these used 63 vCPU-hours.", "These runs were for 5 cuts of its faces together."]}}